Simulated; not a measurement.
{"formula": "RbCoAsO4", "space_group": "R-3", "property": "refractive index and optical absorption", "method": {"name": "r²SCAN+U by independent particles, moved to HSE06's gap, without excitons, local fields, phonons or spin–orbit coupling", "program": "dft", "known_error": "We have no test on magnets, and in our tests on 54 other crystals with direct gaps over 1.2 eV, it missed the refractive index measured below the gap by 3% on average."}, "notes": ["In a magnet one shift for all transitions is crude, and those within an ion's own shell, which colour many such crystals, are missing.", "The onsets share the error of HSE06's gap. In our tests on 44 magnetic insulators of 3d metals, HSE06 missed the measured gap, mostly an edge of absorption, by 0.7 eV on average, and was usually too wide.", "The remaining notes are on the crystal's structure and ground state.", "In our tests on oxides, the gap in r²SCAN with a U missed measured ones by 0.5 eV on average, and was about as often too wide as too narrow.", "r²SCAN+U can choose the wrong magnetic order, or give one to a crystal that really has none."], "caution": "Some of these results are doubtful; see the notes after them.", "values": {"refractive_index_at_long_wavelengths": 1.72, "electronic_permittivity": 2.95, "refractive_index_at_589_nm": 1.74, "refractive_index_at_589_nm_by_polarisation": {"across c": 1.75, "along c": 1.73}, "birefringence_at_long_wavelengths": 0.019, "birefringence_at_589_nm": 0.022, "abbe_number": 39, "onset_of_direct_absorption_at_1_per_μm_eV": 4.29, "onset_above_band_gap_eV": 0.52, "onset_of_direct_absorption_at_10_per_μm_eV": 5.64, "direct_absorption_at_589_nm_per_μm": 0, "efficiency_of_an_ideal_solar_cell_0.5_μm_thick_by_direct_absorption_percent": 0.0}, "structure": {"cell": {"a": 5.077, "c": 29.722}, "sites": [["Rb", "6c", 0, 0, 0.2107], ["Co", "6c", 0, 0, 0.3353], ["As", "6c", 0, 0, 0.0585], ["O", "6c", 0, 0, 0.1148], ["O", "18f", 0.0062, 0.3235, 0.9596]], "relaxed_in": "r²SCAN+U (U = 2.3 eV on Co)", "starting_structure": "a guess, made by putting other elements into another crystal's structure, and relaxing or resizing it with learned potentials"}, "ground_state": {"method": "r²SCAN+U", "program": "dft", "energy_above_hull_meV_per_atom": 0, "magnetic_order": "antiferromagnetic"}, "notes_on_the_results": {"notes": ["Every transition is moved up by 0.81 eV, which makes the least direct gap 3.77 eV, as in HSE06. That is also its band gap.", "The transition across r²SCAN+U's least direct gap is forbidden or nearly so: its Kane energy 2|p|²/m is under 0.01 eV. The first transition at that point whose mean Kane energy is 1 eV or more lies 1.94 eV higher.", "Direct absorption that is under 1 per μm, but can still matter in a thick piece, begins at the least direct gap of 3.77 eV.", "Some polarisation reaches 1 per μm at 4.23 eV, but from 4.47 to 4.78 eV none does, and only at 4.96 eV do they all. By axis, it is first reached at 4.26 eV across c and 4.94 eV along c. In between, the strongest absorption falls back to 0.50 per μm, at 4.71 eV.", "Up to 11 eV, the mean ε₂, smoothed by 0.1 eV, has peaks of 2.4 at 7.0 eV, 2.0 at 7.6 eV, 2.3 at 10.0 eV and 2.4 at 10.6 eV.", "The order of its spins splits polarisations that the given structure makes alike, so the spread of the onsets is unsure, and the birefringence may owe something to that order.", "A weaker band lies below the main absorption, and the onset at 1 per μm may be either's."]}, "run_times": {"this_property": ["HSE06 single point with band energies (28 atoms, 16 k-points, bands at 4 k-points, spin-polarised): 3.6 min on 16 vCPUs (Intel Xeon).", "r²SCAN+U single point with independent-particle optics (28 atoms, 128 k-points, 241 bands, k·p interpolation between the k-points, spin-polarised): 6.9 min on 16 vCPUs (Intel Xeon).", "r²SCAN+U single point with independent-particle optics (28 atoms, 128 k-points, 1 k-point for the optics, 66 empty bands, spin-polarised): 3.0 min on 16 vCPUs (Intel Xeon).", "Together these used 3.6 vCPU-hours."]}}